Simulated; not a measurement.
{"formula": "CaF2", "space_group": "Fm-3m", "property": "point defect", "of": {"defect": "Li on Ca's site"}, "method": {"name": "HSE06 supercell at one k-point, with the atoms relaxed from where r²SCAN left them after a search in PBEsol, and corrected for its size, with r²SCAN's changes of energy in a larger supercell of 117 atoms", "program": "VASP 6.6.1, with our DFT code for the band gap and the permittivities, and pydefect 0.10.1 for the correction", "known_error": "Only two deep acceptors' levels were checked, which were 0.06 and 0.13 eV deeper than measured; those tests had no larger supercell and no relaxation in the hybrid."}, "notes": ["The remaining notes are on the crystal's structure and ground state.", "The gap of a halide in r²SCAN is typically 25 to 35% too narrow, by our tests."], "caution": "Some of these results are doubtful; see the notes after them.", "structure": {"cell": {"a": 5.44}, "sites": [["Ca", "4a", 0, 0, 0], ["F", "8c", 0.25, 0.25, 0.25]], "relaxed_in": "r²SCAN", "starting_structure": "a measured one from the Crystallography Open Database"}, "values": {"stable_charges": null, "transition_levels": null}, "ground_state": {"method": "r²SCAN", "program": "our DFT code", "energy_above_hull_meV_per_atom": 0, "magnetic_order": "none"}, "notes_on_the_results": {"notes": ["Charges from +3 to −1 were calculated, in a supercell of 60 atoms whose images lie 10.2 Å apart. There, at one mean-value k-point, away from Γ, VASP relaxed 14 defect structures with PBEsol, and then, with r²SCAN, the best at each charge that the defect held. A relaxation stops, often at its first step in the second functional, once it is predicted to gain under 4 meV more in the first or 8 meV in the second, and that gain is counted. One that runs out of steps may have up to 50 meV left. The size correction (after Kumagai and Oba) uses a static permittivity of 7.2.", "VASP then relaxed the perfect cell and four of the defect's structures in HSE06, on the same lattice. The perfect cell's atoms hardly moved. The valence-band top is the perfect cell's highest level, moved by r²SCAN's step from its k-point to the true top, and the gap of 9.4 eV is HSE06's by our DFT code.", "With r²SCAN, VASP also relaxed the states that are stable or nearly so in a larger supercell, of 117 atoms whose images lie 12.8 Å apart, and corrected them likewise. That changed their energies by +0.07 eV at +1, +0.03 eV at 0 and +0.02 eV at −1. HSE06 wasn't run in that cell, and its energies at those charges are given the same changes.", "Its levels in HSE06 aren't settled, since not every run finished soundly.", "Counting from the valence-band top, the study from r²SCAN's energies, in the same gap, has (+1/0) at 0.50 eV; (0/−1) at 1.48 eV.", "These further numbers aren't settled. By HSE06's own states, at +1, 0 and −1, (+1/0) lies 0.54 eV above the valence-band top, and (0/−1) lies 1.43 eV above the valence-band top.", "The remaining notes are on the crystal's structure and ground state.", "Only estimates put some other structures of this formula higher, so one may still be lower. They rest partly on a stored DFT result in our DFT code's r²SCAN+rVV10, shifted by a fit to the scale of our DFT code's r²SCAN, and partly on a structure that a learned potential relaxed, and DFT didn't."]}, "run_times": {"this_property": ["Our DFT code, r²SCAN single point (3 atoms, 6×6×6 k-mesh): 3 s on 4 vCPUs (AMD EPYC).", "Our DFT code, HSE06 single point with band energies (3 atoms, 5×5×5 k-mesh, bands at 3 k-points): 5 s on 16 vCPUs (AMD EPYC).", "Our DFT code, r²SCAN single point with band energies (3 atoms, 432 k-points, bands at 4 k-points): 3 s on 4 vCPUs (AMD EPYC).", "Our DFT code, r²SCAN DFPT Γ-point phonons, permittivity and Born charges with their ground state (3 atoms, 6×6×6 k-mesh, 6×6×6 k-mesh for the density and further k-points of its own for the field's response): 6 s on 4 vCPUs (AMD EPYC).", "pydefect, finite-size charge corrections, 18 runs: 2 to 3 s each on 4 vCPUs, summing to 39 s.", "Its runs, timed or not, include those on the perfect crystal, and the semilocal search for the defect's structures."]}}